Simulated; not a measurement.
{"formula": "PrAlO3", "space_group": "R-3c", "property": "relaxed structure and ground state", "method": {"name": "AM05", "program": "VASP 6.6.1", "in_general": "The crystal is relaxed with density functional theory in VASP, a plane-wave PAW code, using AM05, a GGA functional, with spin. DFT starts from a learned potential's guess (PET-MAD or PET-OMat) where that lies near the starting structure, and from the starting structure too where the guess goes far. A few collinear magnetic orders are tried wherever a moment survives, and the relaxation keeps the starting symmetry unless such an order lowers it. All this is at 0 K, for perfectly ordered crystals, without zero-point energy, spin–orbit coupling, a Hubbard U or long-range dispersion forces. VASP gives the energies, forces and stresses, and our own optimiser moves the atoms and the cell, with the stress corrected for the finite cutoff.", "caveats": ["Holding 4f in the core can leave false steps in formation energy against La and Lu, which keep it in the valence. We haven't measured them in AM05. A frozen 4f shell overstates the lanthanides' contraction. In our r²SCAN tests against measured cells, insulators' volumes were typically 2% too large with Pr or Nd and 1 to 2% too small with Dy to Tm, against 0.5% too large with Y, La or Lu.", "Our PAW files hold the 4f electrons of Pr in the core, as those of a trivalent ion, so its 4f moments and levels are left out unless a method treats that shell by name."]}, "notes": ["Pr is calculated as trivalent, with its 4f electrons held in the core, so their moment and levels are left out.", "Holding 4f in the core can leave false steps in formation energy against La and Lu, which keep it in the valence. We haven't measured them in AM05. A frozen 4f shell overstates the lanthanides' contraction. In our r²SCAN tests against measured cells, insulators' volumes were typically 2% too large with Pr or Nd and 1 to 2% too small with Dy to Tm, against 0.5% too large with Y, La or Lu."], "structure": {"cell": {"a": 5.345, "c": 12.941}, "sites": [["Pr", "6a", 0, 0, 0.25], ["Al", "6b", 0, 0, 0], ["O", "18e", 0.4526, 0, 0.25]], "relaxed_in": "AM05", "starting_structure": "a calculated one from the Materials Project", "before_relaxation": {"space_group": "R-3c", "cell": {"a": 5.348, "c": 12.972}, "sites": [["Pr", "6a", 0, 0, 0.25], ["Al", "6b", 0, 0, 0], ["O", "18e", 0.4575, 0, 0.25]]}}, "values": {"volume_Å3_per_atom": 10.67, "density_g_per_cm3": 6.72, "band_gap_eV": 4.14, "least_direct_gap_eV": 4.16, "magnetic_order_without_4f_moments": "none"}, "notes_on_the_results": {"notes": ["Relaxed PrAlO₃: space group R-3c, 10 atoms in the primitive cell, 10.67 Å³ per atom, 6.72 g/cm³", "Neighbours: Pr has 12 O (3 at 2.42, 6 at 2.66 and 3 at 2.93 Å) [PrO₁₂ cuboctahedron]. Al has 6 O at 1.90 Å [AlO₆ octahedron]. O has 2 Al at 1.90 Å (165° apart) and 4 Pr (1 at 2.42, 2 at 2.66 and 1 at 2.93 Å). The shortest Pr–Al distance is 3.24 Å, Pr–Pr 3.76 Å and Al–Al 3.76 Å.", "Elemental O couldn't be calculated in AM05, so there is no formation energy.", "Magnetism: no moments survive from a start with parallel spins. Pr's 4f moment is left out, since its 4f electrons are held in the core.", "Band gap (AM05): 4.14 eV, indirect, from the zone-boundary point k = (0, 0.5, 1) to Γ. The least direct gap is 4.16 eV, at Γ. Here k is in the reciprocal axes of the conventional cell."]}, "run_times": {"this_calculation": ["VASP, AM05 single point, 2 runs (10 atoms): 20 s (50 k-points, spin-polarised, light settings) and 20 s (6×6×6 k-mesh) on 16 vCPUs (Intel Xeon).", "The learned potential PET-OMat, finite-difference Hessian to precondition DFT's relaxation (10 atoms): 13 s on 4 vCPUs (AMD EPYC).", "VASP, AM05 relaxation (10 atoms, 50 k-points, 3 steps): 32 s on 16 vCPUs (Intel Xeon).", "VASP, AM05 single point with band energies (10 atoms, 108 k-points, bands at 81 k-points): 39 s on 16 vCPUs (AMD EPYC).", "Together these used 30 vCPU-minutes."]}}